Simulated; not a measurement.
{"formula": "Ca3Ni2P3", "space_group": "Cmcm", "property": "plasma frequency and Fermi velocity", "method": {"name": "r²SCAN", "program": "The DFT code and BoltzTraP2 26.3.1", "known_error": "In our tests on 28 metals, its plasma frequencies missed the measured ones by 13% in the median and were mostly too high, most of all in the magnets Fe and FeSn, at 1.7 and 2.6 times the measured."}, "notes": ["BoltzTraP2 interpolated the bands from 836 irreducible k-points. The sums over the Fermi surface are at 300 K, without spin–orbit coupling. The plasma frequency is Drude's, unscreened. All electrons are taken to have one mean free path λ, which isn't calculated. Correlations that make electrons heavier are left out."], "caution": "The crystal's structure or ground state is in some doubt; see the notes after the results.", "values": {"plasma_frequency_eV": 3.57, "rms_fermi_velocity_1e5_m_per_s": 4.43, "resistivity_times_mean_free_path_1e-16_ohm_m2": 17.8, "lowest_plasma_frequency_eV": 2.19, "highest_plasma_frequency_eV": 4.92, "resistivity_times_mean_free_path_along_best_axis_1e-16_ohm_m2": 9.76, "resistivity_times_mean_free_path_along_worst_axis_1e-16_ohm_m2": 45.3}, "structure": {"cell": {"a": 3.986, "b": 10.695, "c": 13.656}, "sites": [["Ca", "4c", 0, 0.1456, 0.25], ["Ca", "8f", 0, 0.4242, 0.1054], ["Ni", "8f", 0, 0.2768, 0.5931], ["P", "4c", 0, 0.8365, 0.25], ["P", "8f", 0, 0.1482, 0.0449]], "relaxed_in": "r²SCAN", "starting_structure": "a calculated one from the Alexandria database"}, "ground_state": {"method": "r²SCAN", "program": "dft", "energy_above_hull_meV_per_atom": 98, "magnetic_order": "none"}, "notes_on_the_results": {"notes": ["The plasma frequency is 4.92 eV along a, 3.05 along c and 2.19 along b, with a root mean square of 3.57. On their own k-mesh, these sums have 0.45 states per eV and atom at the Fermi level.", "The resistivity times λ is 9.76 × 10⁻¹⁶ Ω m² along a, 22.6 along c and 45.3 along b, with a harmonic mean of 17.8.", "The remaining notes are on the crystal's structure and ground state.", "Another structure of this formula, one from Alexandria in space group Cmcm too but with its atoms arranged differently, lies 36 meV per atom below the crystal."]}, "run_times": {"this_property": ["r²SCAN single point with band energies, 7 runs (16 atoms, 160 k-points): from 16 s (bands at 60 k-points) to 52 s (bands at 320 k-points) on 16 vCPUs, summing to 3.8 min.", "BoltzTraP2, band interpolation and Boltzmann transport, 4 runs (16 atoms, 10 bands): from 3 s (60 irreducible k-points) to 7 s (836 irreducible k-points) on 4 vCPUs (AMD EPYC), summing to 19 s.", "Together these used 62 vCPU-minutes."]}}